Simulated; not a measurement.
{"material": "WSi₂N₄ on CdPSe₃", "family": "stacked monolayers of unlike semiconductors", "design": {"first": "CdPSe3", "second": "WSi2N4"}, "what": "The band offsets of one monolayer on another. The barrier for an electron is the second sheet's conduction edge less the first's, and for a hole the first's valence edge less the second's. Where a sheet's two faces are of different elements, the one named last faces the other sheet. A polar sheet's free structure may be given either way up. No sheet's stability was tested. Structures are Cartesian, in Å.", "method": "Each free sheet is relaxed in r²SCAN+rVV10 within its structure type, after a rough relaxation in PBEsol. Its band edges against the vacuum are HSE06's, with r²SCAN's shift by spin–orbit coupling. A slightly strained common cell, relaxed in r²SCAN+rVV10, adds the dipole that joining makes. It stands for a twisted or incommensurate stack, on which the spacing and binding depend. The sheets' mixing of states and screening of each other are left out, as are excitons, and an alloy is one ordered cell. All is in VASP, without spin polarisation.", "check_against_measurements": {"summary": "No barrier for electrons was scored against a measurement in this family. Five between dichalcogenides of Mo, W or Pt were missed by 0.07 eV on average (Baranowski 2017, Li 2021, Catanzaro 2023, Zhao 2024, Zhang 2025). The one that was found for another sheet, from MoS₂ into BN, is converted from two measurements for holes that disagree (Xing 2020, Huberich 2026), and the calculation is 1.3 eV under their mean. The barrier for holes failed its check, mostly through doubtful measurements that it missed by up to 2.8 eV, as from WSe₂ into SnS₂ (Zribi 2019). It was 0.4 to 0.5 eV too small into BN from three dichalcogenides (Ulstrup 2019, Sushko 2020, Magorrian 2022), and 0.4 too large from MoSe₂ into PbI₂ (Xiao 2020). From WS₂ into GaS it is 0.97 eV, against 0.58 for stoichiometric GaS and 0.92 for a sulphur-poor film (Lu 2021). The least change below is a guess from those misses. No binding energy was checked.", "properties": {"barrier for electrons": {"bar": "unchecked", "least_change_taken_as_resolved": "0.6 eV"}}, "failed": {"barrier for holes": "an error in a change of 1.12 eV, against a bar of 0.35 and 1.07 for predicting no change, mostly through three doubtful measurements among nine"}}, "caution": "Some of these results are doubtful; see the notes after them.", "first": {"name": "CdPSe3", "formula": "CdPSe3", "structure_type": "a honeycomb of cations around pairs of P, like FePS₃", "edges_against_the_facing_vacuum_eV": {"r2SCAN": {"valence": -5.884, "conduction": -4.01}, "HSE06": {"valence": -6.225, "conduction": -3.851}, "HSE06_with_spin_orbit_shift": {"valence": -6.217, "conduction": -3.848}}, "edges_in_this_cell's_zone": ["K", "Γ"], "gap_eV": 2.368, "least_direct_gap_eV": 2.608, "vacuum_rise_from_far_to_facing_side_eV": 0.0, "before_relaxing": {"symbols": ["Cd", "Cd", "Se", "Se", "Se", "Se", "Se", "Se", "P", "P"], "cell": [[6.65399, 0.0, 0.0], [-3.326995, 5.762524, 0.0], [0.0, 0.0, 17.541777]], "positions": [[0.0, 0.0, 8.876897], [3.326995, 1.920841, 8.66488], [-1.003358, 1.968342, 7.0], [1.120682, 2.036079, 10.541777], [-1.120682, 5.647286, 7.0], [-2.124039, 3.773946, 10.541777], [1.003358, 5.715023, 10.541777], [2.124039, 3.90942, 7.0], [0.0, 3.841683, 7.637101], [0.0, 3.841683, 9.904676]]}, "relaxed": {"symbols": ["Cd", "Cd", "Se", "Se", "Se", "Se", "Se", "Se", "P", "P"], "cell": [[6.523914, 1e-06, 0.0], [-3.261958, 5.649875, 0.0], [0.0, 0.0, 17.546954]], "positions": [[0.0, 0.0, 8.832811], [3.261957, 1.883292, 8.714143], [-1.013118, 1.935481, 7.0], [1.079222, 1.973647, 10.546954], [-1.079223, 5.559521, 7.0], [-2.09234, 3.728418, 10.546954], [1.013117, 5.597686, 10.546954], [2.09234, 3.804749, 7.0], [-0.0, 3.766584, 7.644017], [-0.0, 3.766584, 9.902937]]}}, "second": {"name": "WSi2N4", "formula": "WSi2N4", "structure_type": "seven planes, like MoSi₂N₄", "edges_against_the_facing_vacuum_eV": {"r2SCAN": {"valence": -5.199, "conduction": -2.913}, "HSE06": {"valence": -5.583, "conduction": -2.824}, "HSE06_with_spin_orbit_shift": {"valence": -5.598, "conduction": -2.868}}, "edges_in_this_cell's_zone": ["Γ", "K"], "gap_eV": 2.73, "least_direct_gap_eV": 2.76, "vacuum_rise_from_far_to_facing_side_eV": 0.0, "before_relaxing": {"symbols": ["N", "Si", "N", "W", "N", "Si", "N"], "cell": [[2.9484, 0.0, 0.0], [-1.4742, 2.553389, 0.0], [0.0, 0.0, 21.318539]], "positions": [[1.4742, 0.85113, 7.0], [0.0, 1.70226, 7.643982], [0.0, 1.70226, 9.463982], [0.0, 0.0, 10.659269], [0.0, 1.70226, 11.854557], [0.0, 1.70226, 13.674557], [1.4742, 0.85113, 14.318539]]}, "relaxed": {"symbols": ["N", "Si", "N", "W", "N", "Si", "N"], "cell": [[2.895136, 0.0, 0.0], [-1.447568, 2.507261, 0.0], [0.0, 0.0, 20.969224]], "positions": [[1.447568, 0.835754, 7.0], [0.0, 1.671507, 7.492922], [0.0, 1.671507, 9.227917], [0.0, -0.0, 10.484612], [0.0, 1.671507, 11.741307], [0.0, 1.671507, 13.476302], [1.447568, 0.835754, 13.969224]]}}, "alignment": "type II, with electrons in CdPSe₃ and holes in WSi₂N₄, 1.85 eV apart", "barriers_from_first_into_second_eV": {"electron": 0.879, "hole": -0.517}, "stack": {"principal_strains": [[0.0125, 0.0125], [-0.012, -0.012]], "spacing_A": 3.403, "rigid_binding_meV_per_A2": 15.84, "rise_of_second_sheet_by_the_dipole_eV": -0.102, "before_relaxing": {"symbols": ["Cd", "Cd", "Se", "Se", "Se", "Se", "Se", "Se", "P", "P", "Cd", "Cd", "Se", "Se", "Se", "Se", "Se", "Se", "P", "P", "Cd", "Cd", "Se", "Se", "Se", "Se", "Se", "Se", "P", "P", "N", "Si", "N", "W", "N", "Si", "N", "N", "Si", "N", "W", "N", "Si", "N", "N", "Si", "N", "W", "N", "Si", "N", "N", "Si", "N", "W", "N", "Si", "N", "N", "Si", "N", "W", "N", "Si", "N", "N", "Si", "N", "W", "N", "Si", "N", "N", "Si", "N", "W", "N", "Si", "N", "N", "Si", "N", "W", "N", "Si", "N", "N", "Si", "N", "W", "N", "Si", "N", "N", "Si", "N", "W", "N", "Si", "N", "N", "Si", "N", "W", "N", "Si", "N", "N", "Si", "N", "W", "N", "Si", "N", "N", "Si", "N", "W", "N", "Si", "N", "N", "Si", "N", "W", "N", "Si", "N", "N", "Si", "N", "W", "N", "Si", "N", "N", "Si", "N", "W", "N", "Si", "N"], "cell": [[11.441008, 0.0, 0.0], [5.720505, 9.908204, 0.0], [0.0, 0.0, 27.648178]], "positions": [[0.0, 0.0, 8.832811], [7.627339, 6.605469, 8.714143], [1.959677, 1.025783, 7.0], [7.718824, 8.81549, 10.546954], [5.62902, 1.092713, 7.0], [3.775027, 2.118496, 10.546954], [11.388167, 8.882421, 10.546954], [9.572816, 7.789707, 7.0], [3.81367, -1e-06, 7.644017], [3.81367, -1e-06, 9.902937], [5.720504, 3.302735, 8.832811], [7.627339, -0.0, 8.714143], [7.680181, 4.328517, 7.0], [7.718824, 2.210021, 10.546954], [11.349525, 4.395448, 7.0], [9.495532, 5.42123, 10.546954], [11.388166, 2.276952, 10.546954], [9.572816, 1.184238, 7.0], [9.534174, 3.302734, 7.644017], [9.534174, 3.302734, 9.902937], [11.441009, 6.605469, 8.832811], [1.906835, 3.302734, 8.714143], [13.400685, 7.631252, 7.0], [13.439328, 5.512756, 10.546954], [5.629021, 7.698183, 7.0], [15.216036, 8.723965, 10.546954], [5.667663, 5.579686, 10.546954], [3.852312, 4.486972, 7.0], [3.81367, 6.605469, 7.644017], [3.81367, 6.605469, 9.902937], [4.600379, 5.949786, 20.648178], [6.030504, 6.77547, 20.155256], [6.030504, 6.77547, 18.420261], [4.600379, 7.601153, 17.163566], [6.030504, 6.77547, 15.906871], [6.030504, 6.77547, 14.171876], [4.600379, 5.949786, 13.678954], [7.460631, 5.949786, 20.648178], [8.890756, 6.77547, 20.155256], [8.890756, 6.77547, 18.420261], [7.460631, 7.601153, 17.163566], [8.890756, 6.77547, 15.906871], [8.890756, 6.77547, 14.171876], [7.460631, 5.949786, 13.678954], [10.320883, 5.949786, 20.648178], [11.751009, 6.77547, 20.155256], [11.751009, 6.77547, 18.420261], [10.320883, 7.601153, 17.163566], [11.751009, 6.77547, 15.906871], [11.751009, 6.77547, 14.171876], [10.320883, 5.949786, 13.678954], [13.181135, 5.949786, 20.648178], [14.611261, 6.77547, 20.155256], [14.611261, 6.77547, 18.420261], [13.181135, 7.601153, 17.163566], [14.611261, 6.77547, 15.906871], [14.611261, 6.77547, 14.171876], [13.181135, 5.949786, 13.678954], [3.170253, 3.472735, 20.648178], [4.600378, 4.298419, 20.155256], [4.600378, 4.298419, 18.420261], [3.170252, 5.124102, 17.163566], [4.600378, 4.298419, 15.906871], [4.600378, 4.298419, 14.171876], [3.170253, 3.472735, 13.678954], [6.030505, 3.472735, 20.648178], [7.46063, 4.298419, 20.155256], [7.46063, 4.298419, 18.420261], [6.030505, 5.124102, 17.163566], [7.46063, 4.298419, 15.906871], [7.46063, 4.298419, 14.171876], [6.030505, 3.472735, 13.678954], [8.890757, 3.472735, 20.648178], [10.320882, 4.298419, 20.155256], [10.320882, 4.298419, 18.420261], [8.890757, 5.124102, 17.163566], [10.320882, 4.298419, 15.906871], [10.320882, 4.298419, 14.171876], [8.890757, 3.472735, 13.678954], [11.751009, 3.472735, 20.648178], [13.181134, 4.298419, 20.155256], [13.181134, 4.298419, 18.420261], [11.751009, 5.124102, 17.163566], [13.181134, 4.298419, 15.906871], [13.181134, 4.298419, 14.171876], [11.751009, 3.472735, 13.678954], [1.740126, 0.995684, 20.648178], [3.170252, 1.821368, 20.155256], [3.170252, 1.821368, 18.420261], [1.740126, 2.647051, 17.163566], [3.170252, 1.821368, 15.906871], [3.170252, 1.821368, 14.171876], [1.740126, 0.995684, 13.678954], [4.600378, 0.995684, 20.648178], [6.030504, 1.821368, 20.155256], [6.030504, 1.821368, 18.420261], [4.600378, 2.647051, 17.163566], [6.030504, 1.821368, 15.906871], [6.030504, 1.821368, 14.171876], [4.600378, 0.995684, 13.678954], [7.460631, 0.995684, 20.648178], [8.890756, 1.821368, 20.155256], [8.890756, 1.821368, 18.420261], [7.46063, 2.647051, 17.163566], [8.890756, 1.821368, 15.906871], [8.890756, 1.821368, 14.171876], [7.460631, 0.995684, 13.678954], [10.320883, 0.995684, 20.648178], [11.751008, 1.821368, 20.155256], [11.751008, 1.821368, 18.420261], [10.320883, 2.647051, 17.163566], [11.751008, 1.821368, 15.906871], [11.751008, 1.821368, 14.171876], [10.320883, 0.995684, 13.678954], [6.030505, 8.426837, 20.648178], [7.460631, 9.252521, 20.155256], [7.460631, 9.252521, 18.420261], [0.31, 0.17, 17.163566], [7.460631, 9.252521, 15.906871], [7.460631, 9.252521, 14.171876], [6.030505, 8.426837, 13.678954], [8.890757, 8.426837, 20.648178], [10.320883, 9.252521, 20.155256], [10.320883, 9.252521, 18.420261], [3.170252, 0.17, 17.163566], [10.320883, 9.252521, 15.906871], [10.320883, 9.252521, 14.171876], [8.890757, 8.426837, 13.678954], [11.751009, 8.426837, 20.648178], [13.181135, 9.252521, 20.155256], [13.181135, 9.252521, 18.420261], [6.030504, 0.17, 17.163566], [13.181135, 9.252521, 15.906871], [13.181135, 9.252521, 14.171876], [11.751009, 8.426837, 13.678954], [14.611261, 8.426837, 20.648178], [16.041387, 9.252521, 20.155256], [16.041387, 9.252521, 18.420261], [8.890756, 0.17, 17.163566], [16.041387, 9.252521, 15.906871], [16.041387, 9.252521, 14.171876], [14.611261, 8.426837, 13.678954]]}, "relaxed": {"symbols": ["Cd", "Cd", "Se", "Se", "Se", "Se", "Se", "Se", "P", "P", "Cd", "Cd", "Se", "Se", "Se", "Se", "Se", "Se", "P", "P", "Cd", "Cd", "Se", "Se", "Se", "Se", "Se", "Se", "P", "P", "N", "Si", "N", "W", "N", "Si", "N", "N", "Si", "N", "W", "N", "Si", "N", "N", "Si", "N", "W", "N", "Si", "N", "N", "Si", "N", "W", "N", "Si", "N", "N", "Si", "N", "W", "N", "Si", "N", "N", "Si", "N", "W", "N", "Si", "N", "N", "Si", "N", "W", "N", "Si", "N", "N", "Si", "N", "W", "N", "Si", "N", "N", "Si", "N", "W", "N", "Si", "N", "N", "Si", "N", "W", "N", "Si", "N", "N", "Si", "N", "W", "N", "Si", "N", "N", "Si", "N", "W", "N", "Si", "N", "N", "Si", "N", "W", "N", "Si", "N", "N", "Si", "N", "W", "N", "Si", "N", "N", "Si", "N", "W", "N", "Si", "N", "N", "Si", "N", "W", "N", "Si", "N"], "cell": [[11.441008, 0.0, 0.0], [5.720505, 9.908204, 0.0], [0.0, 0.0, 27.927637]], "positions": [[17.160812, 9.908058, 8.818539], [7.625395, 6.604633, 8.706842], [1.975322, 1.019257, 7.0], [7.728559, 8.827727, 10.522446], [5.613581, 1.081259, 7.002236], [3.773511, 2.101835, 10.524679], [11.366774, 8.891853, 10.523278], [9.56918, 7.807753, 7.002285], [3.811601, 0.00056, 7.632909], [3.810149, 0.001385, 9.886057], [5.719834, 3.303031, 8.818578], [7.626571, 0.001174, 8.706564], [7.696466, 4.321298, 7.001303], [7.733033, 2.220444, 10.524813], [11.334087, 4.384083, 7.001363], [9.495773, 5.401351, 10.522518], [11.371439, 2.281795, 10.519262], [9.568918, 1.202165, 7.000632], [9.533331, 3.302111, 7.632945], [9.532926, 3.30159, 9.886251], [11.439306, 6.604878, 8.817311], [13.347439, 3.301995, 8.706735], [13.416896, 7.624298, 7.002326], [13.454948, 5.521045, 10.516583], [5.614034, 7.686705, 7.000073], [15.220448, 8.707769, 10.516313], [5.654412, 5.58605, 10.52136], [3.848975, 4.504809, 7.000965], [3.813967, 6.60517, 7.632496], [3.815521, 6.604794, 9.885823], [4.601226, 5.95001, 20.927584], [6.031427, 6.775721, 20.421996], [6.030192, 6.775363, 18.690217], [4.600305, 7.60137, 17.425489], [6.029944, 6.775548, 16.157545], [6.030917, 6.775428, 14.426326], [4.597395, 5.951124, 13.926258], [7.461421, 5.949952, 20.927325], [8.891583, 6.775741, 20.422092], [8.889723, 6.775379, 18.690569], [7.459822, 7.601399, 17.42423], [8.889902, 6.775202, 16.159089], [8.892377, 6.775039, 14.429005], [7.461542, 5.949828, 13.920488], [10.321619, 5.949993, 20.927568], [11.75185, 6.775748, 20.422483], [11.75018, 6.775321, 18.691385], [10.319926, 7.60124, 17.426372], [11.750209, 6.775556, 16.16333], [11.752351, 6.77553, 14.434817], [10.323376, 5.951866, 13.928063], [13.181978, 5.950006, 20.927294], [14.612257, 6.775715, 20.42235], [14.611145, 6.775386, 18.69119], [13.180478, 7.601328, 17.4273], [14.61062, 6.775417, 16.163072], [14.61006, 6.776079, 14.43472], [13.180784, 5.951115, 13.934554], [3.171054, 3.472979, 20.927235], [4.601394, 4.298649, 20.422125], [4.600271, 4.298197, 18.690432], [3.169952, 5.123753, 17.425979], [4.599795, 4.29836, 16.157838], [4.600925, 4.299154, 14.427066], [3.170542, 3.473732, 13.921448], [6.031361, 3.472992, 20.927637], [7.461502, 4.298658, 20.42205], [7.459934, 4.298316, 18.690164], [6.030097, 5.124127, 17.42409], [7.460206, 4.298295, 16.156921], [7.462336, 4.298187, 14.425589], [6.030504, 3.472251, 13.919732], [8.891548, 3.472984, 20.927546], [10.321729, 4.298642, 20.422113], [10.320047, 4.298084, 18.690552], [8.889914, 5.123906, 17.424839], [10.320129, 4.298663, 16.159118], [10.322545, 4.299755, 14.428692], [8.893045, 3.472701, 13.920757], [11.751796, 3.47296, 20.927322], [13.182045, 4.29858, 20.42204], [13.180664, 4.297847, 18.690701], [11.750393, 5.123808, 17.426178], [13.181116, 4.298087, 16.160497], [13.182354, 4.29928, 14.430592], [11.752544, 3.475117, 13.92536], [1.740927, 0.995971, 20.927291], [3.171164, 1.821571, 20.421673], [3.16968, 1.821234, 18.689859], [1.739572, 2.646577, 17.424178], [3.169648, 1.821433, 16.156513], [3.171567, 1.821281, 14.424829], [1.740345, 0.996071, 13.918824], [4.601134, 0.996011, 20.927237], [6.031399, 1.821696, 20.422105], [6.029926, 1.821798, 18.690412], [4.599646, 2.646998, 17.424206], [6.029966, 1.821558, 16.158042], [6.031652, 1.820671, 14.427576], [4.601913, 0.993065, 13.923859], [7.461451, 0.996045, 20.927606], [8.891637, 1.82167, 20.422037], [8.890255, 1.821599, 18.690234], [7.460179, 2.647234, 17.424317], [8.890048, 1.821364, 16.157586], [8.89145, 1.820498, 14.42636], [7.460204, 0.993357, 13.92435], [10.321667, 0.995972, 20.927388], [11.751914, 1.821585, 20.421746], [11.750429, 1.821229, 18.690003], [10.320273, 2.646952, 17.42422], [11.750279, 1.821263, 16.156917], [11.751202, 1.822007, 14.425419], [10.320259, 0.994061, 13.921417], [6.031309, 8.427141, 20.927212], [7.461536, 9.252745, 20.421662], [7.460075, 9.252641, 18.689792], [0.309728, 0.170158, 17.423892], [7.45996, 9.2526, 16.156367], [7.462261, 9.25219, 14.4245], [6.030938, 8.426031, 13.919574], [8.891468, 8.427092, 20.927289], [10.321691, 9.252849, 20.42215], [10.319931, 9.25281, 18.69073], [3.169438, 0.170182, 17.424034], [10.320813, 9.252364, 16.160169], [10.324142, 9.250968, 14.430439], [8.89432, 8.426196, 13.925467], [11.75183, 8.427162, 20.927502], [13.182, 9.252848, 20.422341], [13.180778, 9.253098, 18.691063], [6.02981, 0.170526, 17.425974], [13.180447, 9.252962, 16.162166], [13.182183, 9.251881, 14.433219], [11.754063, 8.424912, 13.932047], [14.612105, 8.427159, 20.927158], [16.042348, 9.252766, 20.421877], [16.041249, 9.252771, 18.690316], [8.890514, 0.170366, 17.425253], [16.04144, 9.252368, 16.158637], [16.042255, 9.251342, 14.427971], [14.609945, 8.425612, 13.932566]]}}, "notes_on_the_results": {"warnings": ["One barrier is too near zero for this method to settle the type of alignment."]}, "run_times": ["r²SCAN+rVV10 relaxation of a free sheet in VASP, on 5×5 k-points (10 atoms): 875 s on 16 vCPUs (AMD EPYC).", "r²SCAN and HSE06 bands of a free sheet in VASP, on 6×6 k-points (10 atoms): 151 s on 60 vCPUs (AMD EPYC).", "r²SCAN bands of a free sheet with spin–orbit coupling in VASP, on 6×6 k-points (10 atoms): 87 s on 60 vCPUs (AMD EPYC).", "r²SCAN+rVV10 relaxation of a free sheet in VASP, on 11×11 k-points (7 atoms): 219 s on 16 vCPUs (AMD EPYC).", "r²SCAN and HSE06 bands of a free sheet in VASP, on 18×18 k-points (7 atoms): 476 s on 16 vCPUs (Intel Xeon).", "r²SCAN bands of a free sheet with spin–orbit coupling in VASP, on 36×36 k-points (7 atoms): 925 s on 16 vCPUs (AMD EPYC).", "r²SCAN+rVV10 search for the stack's spacing in VASP, on 2×2 k-points (142 atoms): 1,483 s on 60 vCPUs (AMD EPYC).", "r²SCAN+rVV10 relaxation of the stack in VASP, on 2×2 k-points, 2 runs (142 atoms): 1,202 to 2,474 s each on 60 vCPUs (AMD EPYC).", "r²SCAN+rVV10 energy and dipole of the stack in VASP, on 2×2 k-points (142 atoms): 1,378 s on 60 vCPUs (AMD EPYC).", "r²SCAN+rVV10 energy and dipole of the stack's lower sheet in VASP, on 2×2 k-points (30 atoms): 349 s on 60 vCPUs (AMD EPYC).", "r²SCAN+rVV10 energy and dipole of the stack's upper sheet in VASP, on 2×2 k-points (112 atoms): 879 s on 60 vCPUs (AMD EPYC)."]}